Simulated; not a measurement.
{"formula": "Cu2O", "space_group": "Imma", "property": "Seebeck coefficient against doping and temperature", "of": {"carriers": "electrons"}, "method": {"name": "Boltzmann equation at a constant relaxation time, on HSE06's bands with spin–orbit coupling, as our own script fitted them to its levels and r²SCAN's", "program": "The DFT code and BoltzTraP2 26.3.1", "known_error": "In our tests on five undoped semimetals at 300 K, it had the wrong sign in two, and missed the measured coefficients by 8 to 79 μV/K, while it gave another, Fe₂VAl, a false gap of about 1 eV. In later tests with the DFT code on ScAs and WSi₂, whose bands overlap by over 1 eV, it had the right signs, and missed their small coefficients by up to 7 μV/K. In our tests on 16 doped crystals with gaps under 1 eV in r²SCAN, it missed 66 measured coefficients by 20 μV/K in the median, and nine in ten by under 70."}, "notes": ["BoltzTraP2 interpolated the bands from 268 k-points that symmetry leaves distinct, and misses further points near the edges by about 2 meV.", "Each mass is that of one parabolic band with as many electrons and the same conductivity or Seebeck coefficient. Those are of the electrons alone, and count the undoped crystal's own among them.", "The values without an axis are for grains of all orientations side by side.", "While one sign of carrier conducts, the coefficient depends on how the relaxation time changes with energy, and not on its length. The second set of values has scattering in proportion to the density of states, which in doped crystals missed measurements by more, nearly always falling short, and sometimes had the wrong sign.", "Doping only moves the Fermi level in the static crystal's bands, which is crude at 10²¹ per cm³. Phonon drag and polarons are left out, and whether the crystal can be so doped or so heated isn't calculated.", "The remaining notes are on the crystal's structure and ground state.", "r²SCAN binds monovalent Cu in oxides too weakly against divalent Cu and the metal, by about 0.1 eV for each Cu atom in our test against measurement. So it makes Cu₂O unstable against CuO and Cu, though the real one is stable.", "r²SCAN puts Cu's and Ag's filled d levels too high, so such a compound's gap is typically 0.8 to 1.5 eV too narrow, and can close."], "caution": "Some of these results are doubtful; see the notes after them.", "values": {"net_doping_per_cm3": [1e+18, 1e+19, 1e+20, 1e+21], "seebeck_coefficient_microvolt_per_K": {"300 K": [-264, -101, -31, null], "600 K": [-355, -171, -60, null], "900 K": [-378, -222, -85, null]}, "seebeck_coefficient_with_scattering_by_density_of_states_microvolt_per_K": {"300 K": [-209, -68, -22, null], "600 K": [-300, -124, -41, null], "900 K": [-339, -170, -59, null]}, "seebeck_coefficient_by_axis_microvolt_per_K": {"a": {"300 K": [-261, -99, -31, null], "600 K": [-352, -169, -59, null], "900 K": [-380, -221, -84, null]}, "b": {"300 K": [-265, -103, -32, null], "600 K": [-356, -171, -60, null], "900 K": [-387, -222, -84, null]}, "c": {"300 K": [-277, -107, -30, null], "600 K": [-365, -179, -60, null], "900 K": [-335, -230, -87, null]}}, "conductivity_over_relaxation_time_1e18_per_ohm_m_s": {"300 K": [0.21, 1.9, 16, null], "600 K": [0.19, 1.9, 16, null], "900 K": [0.22, 1.8, 16, null]}, "conductivity_over_relaxation_time_by_axis_1e18_per_ohm_m_s": {"a": {"300 K": [0.32, 2.9, 23, null], "600 K": [0.29, 2.7, 23, null], "900 K": [0.33, 2.6, 24, null]}, "b": {"300 K": [0.25, 2.4, 20, null], "600 K": [0.24, 2.3, 20, null], "900 K": [0.27, 2.2, 20, null]}, "c": {"300 K": [0.052, 0.53, 5.0, null], "600 K": [0.053, 0.53, 5.0, null], "900 K": [0.066, 0.52, 5.1, null]}}, "undoped_seebeck_coefficient_microvolt_per_K": {"600 K": -568, "900 K": -377}, "undoped_seebeck_coefficient_with_scattering_by_density_of_states_microvolt_per_K": {"600 K": -637, "900 K": -412}, "undoped_seebeck_coefficient_by_axis_microvolt_per_K": {"a": {"600 K": -589, "900 K": -393}, "b": {"600 K": -629, "900 K": -422}, "c": {"600 K": -259, "900 K": -157}}, "undoped_conductivity_over_relaxation_time_1e18_per_ohm_m_s": {"600 K": 0.004, "900 K": 0.1}, "undoped_conductivity_over_relaxation_time_by_axis_1e18_per_ohm_m_s": {"a": {"600 K": 0.0058, "900 K": 0.15}, "b": {"600 K": 0.0047, "900 K": 0.12}, "c": {"600 K": 0.0013, "900 K": 0.035}}, "undoped_carriers_of_each_sign_per_cm3": {"600 K": 1.9e+16, "900 K": 5.1e+17}, "fermi_level_above_the_conduction_band_bottom_eV": {"300 K": [-0.01, 0.09, 0.4, null], "600 K": [-0.08, 0.07, 0.4, null], "900 K": [-0.16, 0.03, 0.39, null]}, "conductivity_mass_in_electron_masses": {"300 K": [0.14, 0.15, 0.18, null], "600 K": [0.15, 0.15, 0.18, null], "900 K": [0.15, 0.16, 0.17, null]}, "seebeck_mass_in_electron_masses": {"300 K": [0.16, 0.17, 0.22, null], "600 K": [0.17, 0.17, 0.22, null], "900 K": [0.18, 0.18, 0.21, null]}, "highest_power_factor_over_relaxation_time_1e10_W_per_m_K2_s": {"300 K": 2.1, "600 K": 5.7, "900 K": 12}, "doping_at_that_power_factor_per_cm3": {"300 K": 6e+18, "600 K": 1e+20, "900 K": 9e+19}, "seebeck_coefficient_at_that_power_factor_microvolt_per_K": {"300 K": -131, "600 K": -58, "900 K": -90}, "with_a_coefficient_of_at_least_100_microvolt_per_K": {"highest_power_factor_over_relaxation_time_1e10_W_per_m_K2_s": {"600 K": 5.6, "900 K": 12}, "doping_at_that_power_factor_per_cm3": {"600 K": 2e+19, "900 K": 7e+19}, "seebeck_coefficient_at_that_power_factor_microvolt_per_K": {"600 K": -135, "900 K": -102}}, "gap_of_these_bands_eV": 0.8}, "structure": {"cell": {"a": 6.645, "b": 7.445, "c": 3.163}, "sites": [["Cu", "4a", 0, 0, 0], ["Cu", "4c", 0.25, 0.25, 0.25], ["O", "4e", 0, 0.25, 0.993]], "relaxed_in": "r²SCAN", "starting_structure": "a calculated one from the Open Quantum Materials Database"}, "ground_state": {"method": "r²SCAN", "program": "dft", "energy_above_hull_meV_per_atom": 148, "magnetic_order": "none"}, "notes_on_the_results": {"notes": ["The bands are r²SCAN's, corrected by a fit to HSE06's own levels at 62 k-points. Near the edges the fit misses a point that is left out of it by about 14 meV, on average.", "The bands have a gap of 0.80 eV, against an overlap of 0.02 eV in r²SCAN with spin–orbit coupling.", "Within 0.3 eV of their bottom, the conduction bands have minima at Γ (one valley).", "If the real crystal has a gap, even HSE06 may leave it too narrow or closed, since the structure was relaxed without one, which can move the bonds that set it.", "The undoped crystal's own electrons and holes change the coefficient by 10 μV/K or more up to 10¹⁸ per cm³ at 900 K, and the second set's often at heavier doping and lower temperature too. Those values hang on the gap, and on giving electrons and holes the same relaxation time.", "The undoped values hang on the gap, and the coefficient above all on the assumption that electrons and holes have the same relaxation time. At 600 K they hold only for a perfect crystal, since a real one's defects can outnumber so few carriers. At 300 K the gap is too wide for the sums to give them.", "A null Seebeck coefficient at one doping is where the Fermi level would lie over 0.5 eV beyond the gap, which wasn't calculated.", "The highest power factor is sought among the dopings of 10¹⁷ to 10²¹ per cm³ that give the coefficient the carriers' own sign, and leave the Fermi level within 0.5 eV of the gap. At 600 and 900 K its coefficient is under 100 μV/K in size, so the carriers' own conduction of heat would leave a poor thermoelectric.", "The remaining notes are on the crystal's structure and ground state.", "The crystal's relaxation began in space group Pnma with 12 atoms in the primitive cell, and ended within 0.03 Å of the higher symmetry of space group Imma.", "Another structure of this formula, a measured one (COD 9007497) in space group Pn-3m, lies 122 meV per atom below the crystal."]}, "run_times": {"this_property": ["r²SCAN+SOC single point with band energies, 8 runs (6 atoms, 800 k-points): from 13 s (bands at 25 k-points) to 29 s (bands at 148 k-points) on 16 vCPUs (AMD EPYC), summing to 2.3 min.", "Gaussian-process model of a hybrid's correction to the bands, 4 runs: 1 to 2 s each on 4 vCPUs (Intel Xeon), summing to 6 s.", "HSE06+SOC single point with band energies, 3 runs (6 atoms, 81 k-points, light settings): from 49 s to 62 s (both of those: bands at 12 k-points) on 16 vCPUs (AMD EPYC), summing to 2.8 min.", "BoltzTraP2, band interpolation and Boltzmann transport (6 atoms, 5 bands, 268 irreducible k-points): 25 s on 4 vCPUs (Intel Xeon).", "BoltzTraP2, band interpolation and search for valleys (6 atoms, 5 bands, 268 irreducible k-points): 20 s on 4 vCPUs (Intel Xeon).", "Together these used 84 vCPU-minutes."]}}